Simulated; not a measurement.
{"formula": "Sr4Mo3O10", "space_group": "Immm", "property": "electric field gradients and quadrupole couplings", "method": {"name": "r²SCAN+U (U = 2.7 eV on Mo)", "program": "dft", "known_error": "In our tests on 74 crystals, none a known magnet or with a U, 83 quadrupole couplings lay typically 10% from the measured ones, but small ones can be far off, and in four salts with nearly degenerate d orbitals Fe's Mössbauer splittings were mostly 1.6 to 3 times too large."}, "notes": ["The gradients are those of the magnetic state, whose order, uneven filling of the orbitals or slight distortion can give a site a gradient or an asymmetry that the structure's symmetry forbids. An NQR line leaves out the hyperfine field of that order, which would split it.", "The remaining notes are on the crystal's structure and ground state.", "r²SCAN+U can choose the wrong magnetic order, or give one to a crystal that really has none.", "With a U, an order of the d orbitals can distort a crystal far more than it really does."], "caution": "Some of these results are doubtful; see the notes after them.", "values": {"sites": null}, "structure": {"cell": {"a": 3.901, "b": 4.053, "c": 28.985}, "sites": [["Sr", "4i", 0, 0, 0.2955], ["Sr", "4i", 0, 0, 0.4299], ["Mo", "2a", 0, 0, 0], ["Mo", "4i", 0, 0, 0.1411], ["O", "2b", 0, 0.5, 0.5], ["O", "2d", 0.5, 0, 0.5], ["O", "4i", 0, 0, 0.0701], ["O", "4i", 0, 0, 0.2121], ["O", "4j", 0.5, 0, 0.1403], ["O", "4j", 0.5, 0, 0.3598]], "relaxed_in": "r²SCAN+U (U = 2.7 eV on Mo)", "starting_structure": "a calculated one from the Alexandria database"}, "ground_state": {"method": "r²SCAN+U", "program": "dft", "energy_above_hull_meV_per_atom": 26, "magnetic_order": "antiferromagnetic", "kind_of_order_is_decided_in_this_method": false}, "notes_on_the_results": {"notes": ["The gradients are for atoms at rest. Vzz is the tensor's principal value of largest size, in 10²¹ V/m², and η its asymmetry. C_Q is the size of eQVzz/h, for ¹⁷O, which has spin 5/2 and Q = −25.6 mb (Stone, IAEA, INDC(NDS)-0833, 2021). A site's number counts its element's sites in the structure's order. None is given as a value, since a gradient at O didn't settle.", "The gradient at O1 didn't settle, since its Vzz of about +0.59 changes by 0.75 on a coarser mesh of k-points.", "At O2, Vzz = +4.37 along b (towards a neighbouring Mo) and η = 0.80, so ¹⁷O has C_Q = 2.71 MHz and its highest NQR line at 0.740 MHz. A coarser mesh of k-points changes it by 10%.", "At O3, Vzz = +4.32 along c (towards a neighbouring Mo) and η = 0.77, so ¹⁷O has C_Q = 2.67 MHz and its highest NQR line at 0.734 MHz.", "At O4, Vzz = +1.74 along c (towards a neighbouring Mo) and η = 0.89, so ¹⁷O has C_Q = 1.08 MHz and its highest NQR line at 0.290 MHz. A coarser mesh of k-points changes it by 7%.", "The gradient at O5 didn't settle, since its Vzz of about +0.68 changes by 0.22 on a coarser mesh of k-points.", "At O6, Vzz = +4.38 along b (towards a neighbouring Mo) and η = 0.64, so ¹⁷O has C_Q = 2.71 MHz and its highest NQR line at 0.761 MHz.", "By Löwdin's projections, O2's p orbital along the axis of Vzz holds 1.58 electrons, and the two across it 1.71 each on average; O3's p orbital along the axis of Vzz holds 1.59 electrons, and the two across it 1.71 each on average; O6's p orbital along the axis of Vzz holds 1.58 electrons, and the two across it 1.71 each on average. These counts move charge from anions to cations, so they compare only between sites with like neighbours, and to about 0.03 electron. In our tests an imbalance of under 0.2 electron followed the gradient poorly.", "Vzz at other sites: Sr1 −5.60, Sr2 −2.08, Mo1 +3.34, Mo2 −2.46. Vzz at Mo is unsure, since it changes much with the k-points.", "At another element's site that isn't called unsure, a coarser mesh of k-points may change the gradient by up to a quarter, or by 0.04 × 10²¹ V/m² where it is small.", "The remaining notes are on the crystal's structure and ground state.", "The crystal's relaxation began in space group I4/mmm with 17 atoms in the primitive cell, and didn't keep that symmetry.", "The crystal lies 26 meV per atom above another structure of this formula, one built by analogy with a form of Sr₄Zr₃O₁₀, in space group Pbca.", "The magnetic order is in doubt, since the runs that ranked the orders may have filled the orbitals differently.", "The electrons with a U may settle in several states, and this is the lowest that a search found in this cell.", "The crystal comes out as a metal with its U, which suits insulators: a U favours moments, and an order of charges or orbitals that would open a gap can be missed."]}, "run_times": {"this_property": ["r²SCAN+U single point with electric field gradients, 2 runs (34 atoms, spin-polarised): 94 s (144 k-points) and 95 s (225 k-points) on 16 vCPUs (AMD EPYC).", "r²SCAN+U single point (34 atoms, 225 k-points, spin-polarised): 2.0 min on 16 vCPUs (AMD EPYC).", "Together these used 82 vCPU-minutes."]}}